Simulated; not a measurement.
{"formula": "CuNiGaF6", "space_group": "P-31c", "property": "altermagnetism and spin splitting", "method": {"name": "r²SCAN+U (U = 2.4 eV on Ni)", "program": "dft", "known_error": "Its classing of a given order agreed with a second analysis for all 137 antiferromagnets in our tests, so it is as sure as the calculated order and structure."}, "notes": ["These values belong to the calculated collinear order, which may well not be the real one, and another order would have others.", "The remaining notes are on the crystal's structure and ground state.", "In our tests on five chlorides and bromides, the gap in r²SCAN with a U was up to 1.5 eV too narrow. We have tested no fluoride, whose gap may be several eV too narrow.", "r²SCAN+U can choose the wrong magnetic order, or give one to a crystal that really has none."], "caution": "The crystal's structure or ground state is in some doubt; see the notes after the results.", "structure": {"cell": {"a": 5.154, "c": 9.231}, "sites": [["Cu", "2b", 0, 0, 0], ["Ni", "2c", "1/3", "2/3", 0.25], ["Ga", "2d", "2/3", "1/3", 0.25], ["F", "12i", 0.0162, 0.366, 0.6372]], "relaxed_in": "r²SCAN+U (U = 2.4 eV on Ni)", "starting_structure": "a calculated one from the Alexandria database"}, "values": {"is_altermagnet": false, "largest_spin_moment_within_a_sphere_μB": 1.73}, "ground_state": {"method": "r²SCAN+U", "program": "dft", "energy_above_hull_meV_per_atom": 117, "magnetic_order": "antiferromagnetic", "kind_of_order_is_decided_in_this_method": false}, "notes_on_the_results": {"notes": ["In the calculated order, spins are parallel out to 5.15 Å, and opposed in all of the Ni–Ni pairs at 5.49 Å and in all at 7.53 Å. The real crystal's pattern can be another.", "It isn't an altermagnet, since an inversion takes one spin's atoms to the other's, which makes the two spins' bands the same at every k-point. None of the orders that were searched is one.", "The remaining notes are on the crystal's structure and ground state.", "The magnetic order is undecided, since the lowest states are too close to rank with confidence.", "The gap depends on the order: in r²SCAN+U and on the same k-points, another state, with a net moment of 2.0 μB per formula unit, has a gap that is 0.06 eV narrower."]}}